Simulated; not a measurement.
{"formula": "HoAl3(BO3)4", "space_group": "R32", "property": "large polarons", "method": {"name": "r²SCAN, by Fröhlich's model and Feynman's solution of it, from the band masses, the Born charges and the vibrations at Γ", "program": "our DFT code", "known_error": "In our tests on six simple semiconductors and halides, the electrons' coupling lay within 20% of the value that follows from measurements in five (listed by Devreese, arXiv:cond-mat/0004497) and was half of it in CuCl (whose measured phonon we took from memory), and holes, edges of d or f bands and compounds of Pb, Bi or Po weren't tested; none of those tests used our PAW files with 4f in the core."}, "notes": ["With 4f held in the core, the band edges are those of the other electrons, and the real crystal may have a 4f level between them.", "Masses are in electron masses, at the polar phonons' energy from each band edge, and α is the Fröhlich coupling. The model leaves out short-range forces, which can trap a carrier whatever its α.", "Here k is in the reciprocal vectors of the cell that is given.", "The remaining notes are on the crystal's structure and ground state.", "Ho is calculated as trivalent, with its 4f electrons held in the core, so their moment and levels are left out. Its PAW file is pslibrary's, regenerated with an added f projector that was set by agreement with VASP.", "The gap in r²SCAN is usually too narrow, but the 4f levels that are left out, above all Pr's and Tb's, can really lie inside a wide gap, and make the real one narrower still."], "structure": {"cell": {"a": 9.276, "c": 7.208}, "sites": [["Ho", "3a", 0, 0, 0], ["Al", "9d", 0.5556, 0, 0], ["B", "3b", 0, 0, 0.5], ["B", "9e", 0.4433, 0, 0.5], ["O", "9e", 0.5916, 0, 0.5], ["O", "9e", 0.8512, 0, 0.5], ["O", "18f", 0.033, 0.2164, 0.1872]], "relaxed_in": "r²SCAN", "starting_structure": "a measured one from the Crystallography Open Database"}, "values": {"electron_frohlich_coupling": 5.74, "electron_polaron_binding_meV": null, "electron_polaron_mass_m_e": null, "hole_frohlich_coupling": null, "hole_polaron_binding_meV": null, "hole_polaron_mass_m_e": null, "mean_longitudinal_polar_phonon_meV": 69}, "ground_state": {"method": "r²SCAN", "program": "our DFT code", "energy_above_hull_meV_per_atom": 0, "magnetic_order_without_4f_moments": "none"}, "notes_on_the_results": {"notes": ["ε∞ is 3.08 and ε₀ is 10.1, and 1/ε∞ − 1/ε₀, as a mean over directions, is 0.226. The longitudinal polar modes that screen most lie between 14 and 180 meV. One mean stands for them only roughly.", "Electrons, at a point near k = (0.03, 0, 0.57): the conductivity mass is 2.4, and α uses ⟨√m⟩² = 2.9. Summed over the polar modes, α is 5.74, and with a mean phonon of 71 meV the length √(ħ/2mω) is 4.3 Å. The polaron is bound by 454 meV, and its mass is 50. With the band's anisotropy, the coupling is taken to add to the polaron's mass as α = 7.47 would in a round band. By direction and band, the masses run from about 1.1 to 6.0 or more, so one mass stands for them only roughly. The polaron's binding and mass count as no value, since so strongly coupled a carrier may well trap itself and hop, which a large polaron's model doesn't describe.", "Holes, at the zone-boundary point k = (0.5, 0.5, 0): the conductivity mass is 15, and α uses ⟨√m⟩² = 17. Summed over the polar modes, α is 14.43, and with a mean phonon of 68 meV the length √(ħ/2mω) is 1.8 Å. The polaron is bound by 1700 meV, and its mass is 15000. By direction and band, the masses run from about 9.1 to 48 or more, so one mass stands for them only roughly. The polaron's binding and mass are unsure, since so strongly coupled a carrier may well trap itself and hop, which a large polaron's model doesn't describe. None of these numbers for the holes counts as a value, since in r²SCAN another valley at a point near k = (0, 1, 0.5), or a flat stretch of the band, lies within 0.05 eV of their edge, and the model leaves that out."]}, "run_times": {"this_property": ["Our DFT code, r²SCAN DFPT Γ-point phonons, permittivity and Born charges with their ground state (20 atoms, 4×4×4 k-mesh): 4.5 min on 16 vCPUs (AMD EPYC).", "Our DFT code, r²SCAN single point with band energies, 2 runs (20 atoms, 4×4×4 k-mesh): 11 s (bands at 204 k-points) and 13 s (bands at 105 k-points) on 16 vCPUs (AMD EPYC).", "Our DFT code, r²SCAN single point with band energies, 3 runs (20 atoms, 4×4×4 k-mesh): from 8 s (bands at 1 k-point) to 12 s (bands at 15 k-points) on 4 vCPUs (AMD EPYC), summing to 32 s.", "Together these used 80 vCPU-minutes."]}}